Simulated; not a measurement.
{"formula": "ScInS3", "space_group": "Cmc2_1", "property": "large polarons", "method": {"name": "r²SCAN+rVV10, by Fröhlich's model and Feynman's solution of it, from the band masses, the Born charges and the vibrations at Γ, with the response to a field in r²SCAN", "program": "dft", "known_error": "In our tests on six simple semiconductors and halides, the electrons' coupling lay within 20% of the value that follows from measurements in five (listed by Devreese, arXiv:cond-mat/0004497) and was half of it in CuCl (whose measured phonon we took from memory), and holes, edges of d or f bands and compounds of Pb, Bi or Po weren't tested."}, "notes": ["Spin–orbit coupling is left out. Where the edge is made of the p, d or f levels of In, it can change a mass severalfold, and the other values change with the mass.", "Masses are in electron masses, at the polar phonons' energy from each band edge, and α is the Fröhlich coupling. The model leaves out short-range forces, which can trap a carrier whatever its α.", "Here k is in the reciprocal vectors of the cell that is given.", "The remaining notes are on the crystal's structure and ground state.", "The gap in r²SCAN+rVV10 is typically 20 to 30% too narrow, by our tests."], "structure": {"cell": {"a": 3.87, "b": 19.009, "c": 6.332}, "sites": [["Sc", "4a", 0, 0.1698, 0], ["In", "4a", 0, 0.3897, 0.0615], ["S", "4a", 0, 0.0602, 0.7466], ["S", "4a", 0, 0.2738, 0.2669], ["S", "4a", 0, 0.3924, 0.682]], "relaxed_in": "r²SCAN+rVV10", "starting_structure": "a calculated one from the Alexandria database"}, "values": {"electron_frohlich_coupling": 1.8, "electron_polaron_binding_meV": 75, "electron_polaron_mass_m_e": 2.0, "hole_frohlich_coupling": 1.32, "hole_polaron_binding_meV": 57, "hole_polaron_mass_m_e": 0.94, "mean_longitudinal_polar_phonon_meV": 41}, "ground_state": {"method": "r²SCAN+rVV10", "program": "dft", "energy_above_hull_meV_per_atom": 52, "magnetic_order": "none"}, "notes_on_the_results": {"notes": ["ε∞ is 6.19 and ε₀ is 12.2, and 1/ε∞ − 1/ε₀, as a mean over directions, is 0.0787. The longitudinal polar modes that screen most lie between 34 and 50 meV.", "Electrons, at the zone-boundary point k = (0, 1, 0): the conductivity mass is 1.2, and α uses ⟨√m⟩² = 1.6. Summed over the polar modes, α is 1.80, and with a mean phonon of 41 meV the length √(ħ/2mω) is 7.7 Å. The polaron is bound by 75.3 meV, and its mass is 2.0. With the band's anisotropy, the coupling is taken to add to the polaron's mass as α = 2.45 would in a round band. By direction and band, the masses run from about 0.51 to 4.5 or more, so one mass stands for them only roughly. Another valley at a point near k = (0.47, 0.08, 0.47), 0.07 eV further from the gap, is left out.", "Holes, at Γ: the conductivity mass is 0.67, and α uses ⟨√m⟩² = 0.85. Summed over the polar modes, α is 1.32, and with a mean phonon of 42 meV the length √(ħ/2mω) is 10.3 Å. The polaron is bound by 56.6 meV, and its mass is 0.94. With the band's anisotropy, the coupling is taken to add to the polaron's mass as α = 1.82 would in a round band. By direction and band, the masses run from about 0.27 to 2.2 or more, so one mass stands for them only roughly."]}, "run_times": {"this_property": ["r²SCAN+rVV10 finite-difference Γ-point phonons with their ground state (10 atoms, 60 k-points): 35 s on 16 vCPUs (AMD EPYC).", "r²SCAN DFPT permittivity and Born charges with their ground state (10 atoms, 60 k-points, further k-points of its own for the field's response): 79 s on 4 vCPUs (Intel Xeon Platinum 8375C).", "r²SCAN+rVV10 single point with band energies, 4 runs (10 atoms, 36 k-points): from 10 s to 19 s (both of those: bands at 56 k-points) on 4 vCPUs (AMD EPYC), summing to 51 s.", "Together these used 18 vCPU-minutes."]}}